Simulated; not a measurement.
{"material": "amorphous Nb₀.₇Si₀.₃O₂.₃₅ on SiGe", "family": "amorphous insulators on silicon, germanium and other cubic channels", "design": {"channel": "SiGe", "host": "Nb", "guest": "Si", "share": 0.3, "nitrogen": 0}, "what": "one periodic stack of amorphous Nb₀.₇Si₀.₃O₂.₃₅ and SiGe(001), with two interfaces", "formula": "Nb26Ge44O103Si55", "method": "A stack is periodic, with two abrupt interfaces on SiGe(001), and has no native oxide, interlayer, hydrogen or fixed charge. The insulator has just enough extra anions to take the electrons of the faces' cut bonds. The channel is an unstrained, ordered cell of eight atoms, and not a random alloy. The insulator was melted and quenched between the faces by the learned potential PET-MAD, with every mass set to 25 u, under restraints that keep the channel whole, its back bonds free of anions, the anions apart and the film unpolarised. Then r²SCAN relaxed it for up to about eight steps at one k-point, with the channel's inner planes held, and lined up the two sides by the potentials at their atoms. The insulator's edges are medians over 6 cells of the glass alone, which PET-MAD quenched and r²SCAN relaxed. They are from PBE0 with 1/ε∞ of exact exchange, in one snapshot of PET-MAD's zero-point and 300 K vibrations. The channel's edges are HSE06's at r²SCAN's lattice, with the valence edge raised as spin–orbit coupling raises r²SCAN's. The code is our DFT code, but for the channel's lattice and spin–orbit shift and the glass's ε∞, which are VASP's.", "check_against_measurements": {"summary": "This method failed its check, against internal photoemission from one group on 12 channels and photoemission from seven groups on silicon. Between channels, a change in the insulator's conduction edge over the channel's valence edge was 0.68 eV off (root mean square), where 0.5 was allowed and predicting no change gives 0.70. A change of insulator was 0.69 eV off for electrons, against 0.64, and 0.87 for holes, against 0.92. Without silica, both were about twice as far off as predicting no change. Against internal photoemission, the conduction edges of insulators other than silica lay 0.5 eV too low on silicon, on average, and 0.5 eV too high on germanium. Barriers for holes were 0.7 eV too high on average, and Al₂O₃'s and HfO₂'s on silicon 0.9 to 2.3 eV too high. Nine of the alloy channels weren't compared, SiGe among them. The channel's gap, which the barrier for electrons subtracts, is unchecked, as are the density, the permittivity and the bonds.", "properties": {}}, "caveats": ["The potential feels no long-range field, and it sets where the ions near the interface end up, and so the interface's dipole. Melting eight pairs again in r²SCAN moved their mean barriers by up to 0.7 eV, and the standard errors leave that out.", "A stack has a gap if r²SCAN gives it over 0.3 eV at its one k-point. The others are averaged in, and the mean is unsound if they are the majority.", "By our own rule, a cell is partly crystallised if its cations' strongest Bragg peak is over half a perfect crystal's. Glassy ones have 0.15 to 0.4 of it, and some lie between.", "The hybrid's gaps of these glasses can miss those of real films by about 2 eV either way. Silica's is 9.9 eV against a measured 8.9 (Afanas'ev and Stesmans, 2000)."], "this_stack": {"electron_barrier_ev": 0.179, "hole_barrier_ev": 4.654, "r2scan_gap_at_one_k_point_ev": 0.07}, "mean_of_all_stacks": {"electron_barrier_ev": 0.455, "hole_barrier_ev": 4.378, "percent_with_a_gap": 60.0}, "partly_crystallised": false, "strongest_bragg_peak_of_the_cations": 0.243, "mean_atom_of_the_channel_faces": {"bonds_to_insulator_anions": 2.188, "bonds_to_insulator_cations": 0.0, "bonds_along_the_face": 0.0, "share_with_under_four_bonds": 0.0}, "largest_force_left_ev_angstrom": 0.069, "quench_ps": 13.8, "structure_from_learned_potential": {"lattice_angstrom": [[11.106, 0.0, 0.0], [0.0, 11.106, 0.0], [0.0, 0.0, 36.356]], "sites_fractional": [["Si", 0.0104, 0.0209, 0.3973], ["Ge", 0.2251, 0.2154, 0.3799], ["Si", 0.9665, 0.4948, 0.3821], ["Ge", 0.2657, 0.7829, 0.3831], ["Si", 0.4832, 0.9846, 0.3847], ["Ge", 0.7731, 0.2778, 0.3796], ["Si", 0.5171, 0.517, 0.3815], ["Ge", 0.7275, 0.7195, 0.3758], ["Si", 0.1129, 0.3769, 0.3479], ["Ge", 0.3805, 0.1182, 0.343], ["Si", 0.1145, 0.8868, 0.3444], ["Ge", 0.3748, 0.6272, 0.346], ["Si", 0.6181, 0.3761, 0.3431], ["Ge", 0.8891, 0.1175, 0.3477], ["Si", 0.6181, 0.8785, 0.3452], ["Ge", 0.8756, 0.6183, 0.3375], ["Si", 0.0028, 0.2488, 0.307], ["Ge", 0.246, 0.9976, 0.3049], ["Si", 0.0068, 0.7523, 0.3056], ["Ge", 0.2438, 0.4995, 0.3084], ["Si", 0.5015, 0.2478, 0.3059], ["Ge", 0.7493, 0.0021, 0.3079], ["Si", 0.5006, 0.7499, 0.3064], ["Ge", 0.7408, 0.4956, 0.3031], ["Si", 0.1223, 0.125, 0.2673], ["Ge", 0.3778, 0.375, 0.2673], ["Si", 0.1223, 0.625, 0.2673], ["Ge", 0.3778, 0.875, 0.2673], ["Si", 0.6223, 0.125, 0.2673], ["Ge", 0.8778, 0.375, 0.2673], ["Si", 0.6223, 0.625, 0.2673], ["Ge", 0.8778, 0.875, 0.2673], ["Si", 0.0027, 0.0, 0.2291], ["Ge", 0.2472, 0.25, 0.2291], ["Si", 0.0027, 0.5, 0.2291], ["Ge", 0.2472, 0.75, 0.2291], ["Si", 0.5027, 0.0, 0.2291], ["Ge", 0.7472, 0.25, 0.2291], ["Si", 0.5027, 0.5, 0.2291], ["Ge", 0.7472, 0.75, 0.2291], ["Si", 0.1223, 0.375, 0.1909], ["Ge", 0.3778, 0.125, 0.1909], ["Si", 0.1223, 0.875, 0.1909], ["Ge", 0.3778, 0.625, 0.1909], ["Si", 0.6223, 0.375, 0.1909], ["Ge", 0.8778, 0.125, 0.1909], ["Si", 0.6223, 0.875, 0.1909], ["Ge", 0.8778, 0.625, 0.1909], ["Si", 0.0027, 0.25, 0.1527], ["Ge", 0.2472, 0.0, 0.1527], ["Si", 0.0027, 0.75, 0.1527], ["Ge", 0.2472, 0.5, 0.1527], ["Si", 0.5027, 0.25, 0.1527], ["Ge", 0.7472, 0.0, 0.1527], ["Si", 0.5027, 0.75, 0.1527], ["Ge", 0.7472, 0.5, 0.1527], ["Si", 0.1223, 0.125, 0.1146], ["Ge", 0.3778, 0.375, 0.1146], ["Si", 0.1223, 0.625, 0.1146], ["Ge", 0.3778, 0.875, 0.1146], ["Si", 0.6223, 0.125, 0.1146], ["Ge", 0.8778, 0.375, 0.1146], ["Si", 0.6223, 0.625, 0.1146], ["Ge", 0.8778, 0.875, 0.1146], ["Si", 0.0002, 0.0014, 0.0756], ["Ge", 0.2505, 0.2486, 0.0761], ["Si", 0.998, 0.5002, 0.075], ["Ge", 0.2379, 0.7642, 0.0791], ["Si", 0.5057, 0.9953, 0.0755], ["Ge", 0.7504, 0.2464, 0.0765], ["Si", 0.5004, 0.5016, 0.0779], ["Ge", 0.7514, 0.7485, 0.0728], ["Si", 0.1191, 0.3726, 0.0389], ["Ge", 0.3807, 0.12, 0.0382], ["Si", 0.1007, 0.8578, 0.0379], ["Ge", 0.386, 0.6508, 0.0465], ["Si", 0.6141, 0.3683, 0.0411], ["Ge", 0.8996, 0.1481, 0.037], ["Si", 0.6255, 0.8762, 0.034], ["Ge", 0.8865, 0.6229, 0.0315], ["Si", 0.0967, 0.2534, 0.9855], ["Ge", 0.2251, 0.0027, 0.0064], ["Si", 0.0126, 0.707, 0.9818], ["Ge", 0.2366, 0.5389, 0.015], ["Si", 0.5271, 0.2227, 0.0014], ["Ge", 0.7503, 0.0292, 0.0021], ["Si", 0.5202, 0.7212, 0.9997], ["Ge", 0.725, 0.5022, 0.0017], ["Si", 0.8583, 0.057, 0.8015], ["O", 0.1335, 0.8651, 0.7572], ["O", 0.2144, 0.3012, 0.9618], ["O", 0.0328, 0.6805, 0.4793], ["O", 0.8719, 0.3943, 0.3973], ["Si", 0.0738, 0.9774, 0.5296], ["O", 0.4704, 0.3731, 0.8432], ["O", 0.2385, 0.4759, 0.8224], ["Nb", 0.2866, 0.1232, 0.7939], ["O", 0.9831, 0.9891, 0.9106], ["Nb", 0.7014, 0.228, 0.7814], ["O", 0.2061, 0.7695, 0.9184], ["Nb", 0.3517, 0.3818, 0.9451], ["O", 0.797, 0.5731, 0.7712], ["O", 0.4759, 0.4005, 0.6398], ["O", 0.7353, 0.4364, 0.9564], ["O", 0.5103, 0.5715, 0.6915], ["O", 0.6235, 0.6819, 0.8996], ["O", 0.8555, 0.0476, 0.6223], ["O", 0.552, 0.2963, 0.4755], ["Nb", 0.2528, 0.0836, 0.5974], ["O", 0.7083, 0.2382, 0.7301], ["Nb", 0.1122, 0.5896, 0.8119], ["Nb", 0.4492, 0.194, 0.8784], ["O", 0.389, 0.8506, 0.8135], ["O", 0.6242, 0.8902, 0.6016], ["O", 0.6337, 0.1332, 0.9892], ["O", 0.214, 0.4884, 0.4436], ["O", 0.2892, 0.2243, 0.6239], ["O", 0.6727, 0.3988, 0.6791], ["O", 0.401, 0.1323, 0.8311], ["O", 0.7899, 0.9899, 0.9559], ["O", 0.9855, 0.2815, 0.9578], ["O", 0.4752, 0.8531, 0.6667], ["O", 0.8688, 0.9664, 0.6895], ["Si", 0.8002, 0.068, 0.6645], ["O", 0.447, 0.7293, 0.9602], ["O", 0.4299, 0.4585, 0.7705], ["Nb", 0.3025, 0.8152, 0.7626], ["O", 0.1368, 0.0946, 0.3987], ["O", 0.9922, 0.9037, 0.5613], ["O", 0.1589, 0.886, 0.507], ["O", 0.6067, 0.2429, 0.8947], ["O", 0.542, 0.1517, 0.6172], ["O", 0.1445, 0.1062, 0.8197], ["O", 0.2963, 0.6468, 0.5043], ["Nb", 0.0575, 0.0684, 0.8703], ["O", 0.6427, 0.849, 0.8522], ["O", 0.3147, 0.7425, 0.7145], ["O", 0.115, 0.1108, 0.991], ["O", 0.7865, 0.7414, 0.4212], ["Si", 0.9989, 0.8305, 0.7705], ["O", 0.9162, 0.0501, 0.8425], ["O", 0.0579, 0.5412, 0.7591], ["O", 0.3272, 0.3263, 0.4988], ["O", 0.5165, 0.4738, 0.9225], ["O", 0.0649, 0.2201, 0.8904], ["Si", 0.9936, 0.3224, 0.9149], ["O", 0.2963, 0.5426, 0.9233], ["O", 0.9933, 0.6047, 0.4106], ["O", 0.5271, 0.3335, 0.5598], ["O", 0.7987, 0.6781, 0.8481], ["Nb", 0.1298, 0.6083, 0.9137], ["O", 0.967, 0.8424, 0.9678], ["O", 0.9329, 0.0711, 0.4329], ["O", 0.4201, 0.0571, 0.9037], ["O", 0.5275, 0.2396, 0.774], ["O", 0.3022, 0.2598, 0.4211], ["Si", 0.4309, 0.3249, 0.7529], ["Nb", 0.9441, 0.7504, 0.4385], ["Nb", 0.3036, 0.9083, 0.9143], ["O", 0.3712, 0.9772, 0.6084], ["Nb", 0.9146, 0.5519, 0.7342], ["O", 0.148, 0.6346, 0.9832], ["O", 0.3203, 0.9964, 0.7636], ["O", 0.7545, 0.0764, 0.4798], ["Nb", 0.8459, 0.7886, 0.6891], ["O", 0.2883, 0.9585, 0.9626], ["O", 0.8188, 0.8229, 0.9062], ["Si", 0.8894, 0.9092, 0.9355], ["O", 0.7027, 0.227, 0.4208], ["O", 0.3652, 0.1759, 0.5622], ["O", 0.8983, 0.6207, 0.6865], ["O", 0.8556, 0.321, 0.9006], ["O", 0.3339, 0.2931, 0.8974], ["O", 0.6205, 0.6125, 0.3916], ["O", 0.4927, 0.7988, 0.7504], ["O", 0.536, 0.0472, 0.4223], ["O", 0.6879, 0.7675, 0.6939], ["Nb", 0.4113, 0.5008, 0.8214], ["Nb", 0.54, 0.9696, 0.6322], ["O", 0.983, 0.0569, 0.5048], ["O", 0.4005, 0.6245, 0.8651], ["Si", 0.7277, 0.7612, 0.8778], ["Nb", 0.7978, 0.5262, 0.8231], ["Nb", 0.465, 0.6332, 0.9159], ["O", 0.9253, 0.76, 0.7374], ["O", 0.1543, 0.0688, 0.5542], ["Nb", 0.4855, 0.7385, 0.704], ["O", 0.9208, 0.802, 0.6383], ["O", 0.7075, 0.4786, 0.8693], ["Nb", 0.6166, 0.1462, 0.4577], ["Nb", 0.4566, 0.2433, 0.5195], ["O", 0.3561, 0.4705, 0.9889], ["O", 0.0159, 0.7352, 0.8035], ["O", 0.5096, 0.0958, 0.5012], ["O", 0.6598, 0.0341, 0.6657], ["O", 0.4622, 0.4644, 0.4195], ["O", 0.9875, 0.6459, 0.9397], ["O", 0.9553, 0.4914, 0.8259], ["Nb", 0.451, 0.2759, 0.6042], ["O", 0.473, 0.2752, 0.9628], ["O", 0.4335, 0.8184, 0.893], ["O", 0.3009, 0.2592, 0.7621], ["O", 0.7259, 0.3706, 0.8064], ["O", 0.0698, 0.4433, 0.9101], ["Si", 0.7733, 0.3128, 0.6979], ["Nb", 0.9724, 0.9334, 0.6116], ["O", 0.8776, 0.3959, 0.7164], ["O", 0.8283, 0.2094, 0.6714], ["O", 0.4597, 0.3416, 0.7095], ["Nb", 0.3361, 0.3956, 0.4491], ["Si", 0.8882, 0.0194, 0.4725], ["O", 0.0131, 0.8742, 0.41], ["Nb", 0.6971, 0.3804, 0.909], ["O", 0.2289, 0.7529, 0.4304], ["O", 0.6229, 0.6224, 0.9902], ["O", 0.3846, 0.8851, 0.3959], ["O", 0.8866, 0.8742, 0.4728], ["Si", 0.5293, 0.4304, 0.6807], ["O", 0.1196, 0.0004, 0.6251], ["Nb", 0.1951, 0.7361, 0.4811], ["O", 0.9108, 0.9415, 0.7801], ["O", 0.2032, 0.9821, 0.8792], ["O", 0.7094, 0.0717, 0.8053], ["O", 0.1109, 0.6334, 0.8635], ["O", 0.8782, 0.1838, 0.7807], ["Nb", 0.4929, 0.7686, 0.8419], ["O", 0.5406, 0.6312, 0.8144], ["O", 0.2502, 0.6803, 0.7897]]}, "structure_after_r2scan": {"lattice_angstrom": [[11.106, 0.0, 0.0], [0.0, 11.106, 0.0], [0.0, 0.0, 36.356]], "sites_fractional": [["Si", 0.0123, 0.0222, 0.3939], ["Ge", 0.223, 0.2267, 0.3821], ["Si", 0.9633, 0.493, 0.3773], ["Ge", 0.2682, 0.7942, 0.3802], ["Si", 0.4906, 0.9835, 0.3844], ["Ge", 0.7669, 0.2829, 0.3796], ["Si", 0.5115, 0.5225, 0.3806], ["Ge", 0.7238, 0.7197, 0.3737], ["Si", 0.1124, 0.3756, 0.3464], ["Ge", 0.3814, 0.1259, 0.3464], ["Si", 0.1144, 0.8941, 0.3432], ["Ge", 0.37, 0.6318, 0.3452], ["Si", 0.6123, 0.3779, 0.3436], ["Ge", 0.8826, 0.1223, 0.3485], ["Si", 0.617, 0.8776, 0.3435], ["Ge", 0.8714, 0.6215, 0.335], ["Si", 0.0002, 0.2473, 0.3066], ["Ge", 0.2508, 0.003, 0.3054], ["Si", 0.0079, 0.7548, 0.3049], ["Ge", 0.2436, 0.4988, 0.3074], ["Si", 0.5002, 0.2479, 0.3059], ["Ge", 0.7499, 0.0024, 0.3073], ["Si", 0.4995, 0.7493, 0.3054], ["Ge", 0.7371, 0.4932, 0.3025], ["Si", 0.1223, 0.125, 0.2673], ["Ge", 0.3778, 0.375, 0.2673], ["Si", 0.1223, 0.625, 0.2673], ["Ge", 0.3778, 0.875, 0.2673], ["Si", 0.6223, 0.125, 0.2673], ["Ge", 0.8778, 0.375, 0.2673], ["Si", 0.6223, 0.625, 0.2673], ["Ge", 0.8778, 0.875, 0.2673], ["Si", 0.0027, 0.0, 0.2291], ["Ge", 0.2472, 0.25, 0.2291], ["Si", 0.0027, 0.5, 0.2291], ["Ge", 0.2472, 0.75, 0.2291], ["Si", 0.5027, 0.0, 0.2291], ["Ge", 0.7472, 0.25, 0.2291], ["Si", 0.5027, 0.5, 0.2291], ["Ge", 0.7472, 0.75, 0.2291], ["Si", 0.1223, 0.375, 0.1909], ["Ge", 0.3778, 0.125, 0.1909], ["Si", 0.1223, 0.875, 0.1909], ["Ge", 0.3778, 0.625, 0.1909], ["Si", 0.6223, 0.375, 0.1909], ["Ge", 0.8778, 0.125, 0.1909], ["Si", 0.6223, 0.875, 0.1909], ["Ge", 0.8778, 0.625, 0.1909], ["Si", 0.0027, 0.25, 0.1527], ["Ge", 0.2472, 0.0, 0.1527], ["Si", 0.0027, 0.75, 0.1527], ["Ge", 0.2472, 0.5, 0.1527], ["Si", 0.5027, 0.25, 0.1527], ["Ge", 0.7472, 0.0, 0.1527], ["Si", 0.5027, 0.75, 0.1527], ["Ge", 0.7472, 0.5, 0.1527], ["Si", 0.1223, 0.125, 0.1146], ["Ge", 0.3778, 0.375, 0.1146], ["Si", 0.1223, 0.625, 0.1146], ["Ge", 0.3778, 0.875, 0.1146], ["Si", 0.6223, 0.125, 0.1146], ["Ge", 0.8778, 0.375, 0.1146], ["Si", 0.6223, 0.625, 0.1146], ["Ge", 0.8778, 0.875, 0.1146], ["Si", 0.9999, 0.9993, 0.0747], ["Ge", 0.2506, 0.2489, 0.0771], ["Si", 0.9977, 0.4994, 0.0747], ["Ge", 0.2425, 0.7597, 0.0791], ["Si", 0.5067, 0.9947, 0.0758], ["Ge", 0.7524, 0.2448, 0.0762], ["Si", 0.5024, 0.5005, 0.078], ["Ge", 0.7524, 0.7468, 0.073], ["Si", 0.1214, 0.3707, 0.0392], ["Ge", 0.3838, 0.1245, 0.0394], ["Si", 0.1111, 0.8568, 0.0368], ["Ge", 0.391, 0.6496, 0.0455], ["Si", 0.6171, 0.3695, 0.0406], ["Ge", 0.9045, 0.1491, 0.0355], ["Si", 0.6285, 0.8765, 0.0338], ["Ge", 0.8878, 0.6233, 0.0309], ["Si", 0.0983, 0.2501, 0.9867], ["Ge", 0.234, 0.0052, 0.0081], ["Si", 0.026, 0.7195, 0.9867], ["Ge", 0.245, 0.5316, 0.016], ["Si", 0.5303, 0.2233, 0.0021], ["Ge", 0.7535, 0.0294, 0.0028], ["Si", 0.5247, 0.7234, 0.9998], ["Ge", 0.7262, 0.5044, 0.0018], ["Si", 0.8955, 0.052, 0.8014], ["O", 0.161, 0.8476, 0.7522], ["O", 0.2151, 0.3006, 0.9614], ["O", 0.0274, 0.6536, 0.4732], ["O", 0.8689, 0.3979, 0.3957], ["Si", 0.0991, 0.9341, 0.5236], ["O", 0.4821, 0.361, 0.844], ["O", 0.2553, 0.4743, 0.8233], ["Nb", 0.3134, 0.1087, 0.7967], ["O", 0.993, 0.9939, 0.9133], ["Nb", 0.733, 0.2191, 0.7831], ["O", 0.2206, 0.7699, 0.9215], ["Nb", 0.3549, 0.3766, 0.946], ["O", 0.8168, 0.5707, 0.7728], ["O", 0.493, 0.3785, 0.6421], ["O", 0.7466, 0.4398, 0.9561], ["O", 0.538, 0.5561, 0.6912], ["O", 0.639, 0.6795, 0.9015], ["O", 0.8904, 0.041, 0.6212], ["O", 0.6196, 0.276, 0.4914], ["Nb", 0.2913, 0.0528, 0.5881], ["O", 0.7417, 0.2223, 0.7318], ["Nb", 0.1288, 0.5896, 0.8163], ["Nb", 0.4677, 0.1835, 0.8814], ["O", 0.4146, 0.8407, 0.8123], ["O", 0.664, 0.8853, 0.6007], ["O", 0.6362, 0.1332, 0.9904], ["O", 0.1892, 0.52, 0.4348], ["O", 0.3038, 0.1997, 0.616], ["O", 0.6952, 0.3787, 0.6799], ["O", 0.4304, 0.1169, 0.8333], ["O", 0.792, 0.9962, 0.9556], ["O", 0.9895, 0.278, 0.9577], ["O", 0.511, 0.8435, 0.6661], ["O", 0.8985, 0.9563, 0.6884], ["Si", 0.8338, 0.0598, 0.6633], ["O", 0.4528, 0.7371, 0.9594], ["O", 0.4524, 0.451, 0.7723], ["Nb", 0.3283, 0.8015, 0.7615], ["O", 0.1363, 0.1014, 0.3987], ["O", 0.0109, 0.8835, 0.5578], ["O", 0.1669, 0.8257, 0.5025], ["O", 0.6234, 0.2394, 0.8962], ["O", 0.5615, 0.1391, 0.6148], ["O", 0.1734, 0.0959, 0.823], ["O", 0.3103, 0.5763, 0.489], ["Nb", 0.0768, 0.0657, 0.874], ["O", 0.6607, 0.8419, 0.8526], ["O", 0.3442, 0.7284, 0.7128], ["O", 0.1252, 0.1072, 0.9887], ["O", 0.784, 0.7456, 0.4189], ["Si", 0.028, 0.8254, 0.7688], ["O", 0.9466, 0.0324, 0.8427], ["O", 0.076, 0.5377, 0.7612], ["O", 0.3555, 0.334, 0.4941], ["O", 0.5286, 0.4692, 0.9231], ["O", 0.0749, 0.2231, 0.8903], ["Si", 0.0035, 0.3239, 0.9157], ["O", 0.309, 0.5416, 0.9258], ["O", 0.9914, 0.6076, 0.4039], ["O", 0.5155, 0.3369, 0.5612], ["O", 0.818, 0.6734, 0.8508], ["Nb", 0.1396, 0.6116, 0.9191], ["O", 0.9669, 0.8499, 0.9709], ["O", 0.9369, 0.0648, 0.4319], ["O", 0.4455, 0.046, 0.9069], ["O", 0.5602, 0.2359, 0.7762], ["O", 0.2787, 0.2925, 0.424], ["Si", 0.4577, 0.3156, 0.7558], ["Nb", 0.9427, 0.7458, 0.4338], ["Nb", 0.3259, 0.9025, 0.9189], ["O", 0.4054, 0.9517, 0.6056], ["Nb", 0.9364, 0.5475, 0.7361], ["O", 0.1558, 0.6252, 0.9829], ["O", 0.3402, 0.9838, 0.7647], ["O", 0.7725, 0.0598, 0.4816], ["Nb", 0.8767, 0.7785, 0.6877], ["O", 0.3104, 0.9559, 0.9663], ["O", 0.8316, 0.8255, 0.9075], ["Si", 0.8952, 0.9148, 0.9375], ["O", 0.7047, 0.2353, 0.4232], ["O", 0.4028, 0.1431, 0.5568], ["O", 0.9329, 0.6132, 0.6874], ["O", 0.8674, 0.3268, 0.8997], ["O", 0.3472, 0.2791, 0.8983], ["O", 0.6197, 0.612, 0.3911], ["O", 0.5213, 0.7861, 0.7489], ["O", 0.5677, 0.036, 0.4192], ["O", 0.7198, 0.7538, 0.692], ["Nb", 0.4286, 0.4921, 0.823], ["Nb", 0.5736, 0.96, 0.6307], ["O", 0.016, 0.0294, 0.5008], ["O", 0.4205, 0.6137, 0.8665], ["Si", 0.7441, 0.7576, 0.8797], ["Nb", 0.8147, 0.5237, 0.8245], ["Nb", 0.4793, 0.628, 0.9175], ["O", 0.9434, 0.754, 0.7385], ["O", 0.2012, 0.0124, 0.5453], ["Nb", 0.5131, 0.7254, 0.7027], ["O", 0.9497, 0.7912, 0.6368], ["O", 0.7138, 0.4768, 0.8686], ["Nb", 0.6395, 0.1348, 0.4586], ["Nb", 0.4721, 0.2415, 0.5151], ["O", 0.3651, 0.4538, 0.9912], ["O", 0.0427, 0.7385, 0.8042], ["O", 0.4893, 0.0996, 0.4864], ["O", 0.6918, 0.0303, 0.6637], ["O", 0.4517, 0.4779, 0.4197], ["O", 0.9995, 0.6605, 0.9423], ["O", 0.9743, 0.493, 0.8281], ["Nb", 0.4634, 0.2631, 0.604], ["O", 0.4768, 0.2685, 0.9624], ["O", 0.4447, 0.8094, 0.8921], ["O", 0.3306, 0.2467, 0.7658], ["O", 0.7559, 0.3632, 0.8082], ["O", 0.0767, 0.448, 0.9129], ["Si", 0.801, 0.3003, 0.6992], ["Nb", 0.9984, 0.9192, 0.6079], ["O", 0.8986, 0.391, 0.7178], ["O", 0.8618, 0.2003, 0.6725], ["O", 0.4846, 0.3293, 0.7122], ["Nb", 0.3177, 0.4358, 0.4493], ["Si", 0.9067, 0.0047, 0.4713], ["O", 0.0067, 0.8734, 0.4062], ["Nb", 0.7085, 0.3814, 0.9093], ["O", 0.2205, 0.7567, 0.4271], ["O", 0.621, 0.6202, 0.9874], ["O", 0.3865, 0.8902, 0.3972], ["O", 0.8982, 0.86, 0.4721], ["Si", 0.5524, 0.4132, 0.6818], ["O", 0.1487, 0.9795, 0.6173], ["Nb", 0.1926, 0.6802, 0.4712], ["O", 0.9534, 0.9469, 0.7767], ["O", 0.222, 0.9855, 0.8862], ["O", 0.7457, 0.0585, 0.8031], ["O", 0.1301, 0.6341, 0.8663], ["O", 0.9124, 0.186, 0.7851], ["Nb", 0.5123, 0.7607, 0.8429], ["O", 0.5601, 0.6219, 0.816], ["O", 0.2728, 0.6747, 0.79]]}, "definitions": "The barrier for holes is the channel's valence edge less the insulator's, and that for electrons is the insulator's conduction edge less the channel's. By our own rule, the glass's valence edge passes over one filled level for every 20 anions, which in oxides usually puts it 0.2 to 0.7 eV under the highest, and with nitrogen can put it further. Its conduction edge passes over up to as many empty levels that are spread over fewer than ten atoms.", "run_times": ["r²SCAN and HSE06 on the channel's crystal in our DFT code (8 atoms): 40 s on 16 vCPUs (AMD EPYC).", "melt, quench and vibrations of the glass with PET-MAD, 6 runs (104 atoms): 1,826 to 2,383 s each on 4 vCPUs (AMD EPYC, Intel Xeon).", "r²SCAN relaxation of the glass in our DFT code, 6 runs (104 atoms): 190 to 416 s each on 16 vCPUs (AMD EPYC).", "levels of the glass in our DFT code, once with HSE06 and twice with dielectric-dependent PBE0, 6 runs (104 atoms): 345 to 528 s each on 16 vCPUs (AMD EPYC).", "melt and quench of the insulator on the channel with PET-MAD, 10 runs (228 atoms): 919 to 1,543 s each on 16 vCPUs (AMD EPYC).", "r²SCAN relaxation of the stack in our DFT code, 10 runs (228 atoms): 334 to 1,679 s each on 16 vCPUs (AMD EPYC, Intel Xeon)."]}